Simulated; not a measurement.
{"formula": "Co2RhTa4Se12", "space_group": "C2/m", "property": "one free layer's structure and bands, and the energy to peel it off the crystal", "method": {"name": "r²SCAN+rVV10", "program": "dft", "known_error": "In our tests its exfoliation energies lay within the wide scatter of measurements for three crystals and 35% under the one measurement for a fourth, and of gapless layers only graphene has been compared, whose work function it put 0.3 eV too low."}, "notes": ["The layer's values leave out spin–orbit coupling.", "The shortest contact between the crystal's layers is Se–Se.", "The layer was relaxed with about 14 Å of vacuum between its images, keeping its symmetry, and wasn't tested for distortions or unstable vibrations. Its cell is converged to about 0.3% by its stress, with any steps made between relaxations in fixed cells.", "The space group and the ground state are the bulk crystal's, as are the sizes of the errors in the later notes, though their warnings about the method hold for the layer too.", "The remaining notes are on the crystal's structure and ground state.", "r²SCAN puts the magnetic metals Cr, Fe and Co too low in energy beside many of their compounds, so this crystal's energy above the hull may be too high."], "structure": {"free_layer": {"layer_group_in_its_standard_setting": "c2/m11", "cell": {"a": 3.373, "b": 18.051, "gamma": 95.36}, "columns": ["element", "x", "y", "height_Å"], "atoms": [["Co", 0.1415, 0.2831, -1.202], ["Co", 0.8585, 0.7169, 1.202], ["Rh", 0.0, 0.0, 0.0], ["Ta", 0.5737, 0.1474, -0.656], ["Ta", 0.7032, 0.4064, -0.567], ["Ta", 0.2968, 0.5936, 0.567], ["Ta", 0.4263, 0.8526, 0.656], ["Se", 0.6175, 0.2351, -2.609], ["Se", 0.1974, 0.3948, -2.444], ["Se", 0.0357, 0.0714, -2.07], ["Se", 0.7758, 0.5515, -1.26], ["Se", 0.9419, 0.8839, -1.239], ["Se", 0.3605, 0.721, -0.492], ["Se", 0.6395, 0.279, 0.492], ["Se", 0.0581, 0.1161, 1.239], ["Se", 0.2242, 0.4485, 1.26], ["Se", 0.9643, 0.9286, 2.07], ["Se", 0.8026, 0.6052, 2.444], ["Se", 0.3825, 0.7649, 2.609]], "relaxed_in": "r²SCAN+rVV10"}, "bulk_crystal": {"cell": {"a": 13.209, "b": 3.382, "c": 19.196, "beta": 110.21}, "sites": [["Co", "4i", 0.2308, 0, 0.2832], ["Rh", "2a", 0, 0, 0], ["Ta", "4i", 0.2549, 0, 0.5951], ["Ta", "4i", 0.3775, 0, 0.8528], ["Se", "4i", 0.0362, 0, 0.8846], ["Se", "4i", 0.1312, 0, 0.4493], ["Se", "4i", 0.1925, 0, 0.0719], ["Se", "4i", 0.1863, 0, 0.7643], ["Se", "4i", 0.3813, 0, 0.3948], ["Se", "4i", 0.4, 0, 0.7215]], "relaxed_in": "r²SCAN+rVV10", "starting_structure": "a calculated one from the Open Quantum Materials Database"}}, "values": {"exfoliation_energy_meV_per_Å2": 22.5, "exfoliation_energy_meV_per_atom": 72, "layer_band_gap_eV": 0.0, "layer_states_at_fermi_level_per_eV_per_atom": 0.14, "layer_work_function_eV": 5.41, "layer_magnetic_order": "none", "layer_thickness_between_outermost_nuclei_Å": 5.22, "layer_strain_when_freed_percent": -0.2, "layer_spacing_in_the_crystal_Å": 6.6, "shortest_contact_between_layers_Å": 3.53}, "ground_state": {"method": "r²SCAN+rVV10", "program": "dft", "energy_above_hull_meV_per_atom": 9, "magnetic_order": "none"}, "run_times": {"this_property": ["r²SCAN+rVV10 single point, 14 runs (19 atoms): from 31 s (51 k-points, cell with vacuum) to 4.3 min (480 k-points) on 16 vCPUs (Intel Xeon), summing to 27 min.", "r²SCAN+rVV10 relaxation in a fixed cell, 4 runs (19 atoms, 48 k-points, cell with vacuum): from 57 s (5 steps) to 1.9 min (7 steps) on 16 vCPUs (Intel Xeon), summing to 5.3 min.", "r²SCAN+rVV10 single point with band energies (19 atoms, 51 k-points, bands at 88 k-points, cell with vacuum): 1.7 min on 16 vCPUs (Intel Xeon).", "Together these used 9.1 vCPU-hours."]}}